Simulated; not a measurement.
{"formula": "HfO2", "space_group": "P2_1/c", "property": "point defect", "of": {"defect": "Br on O's site", "site": ["O", "4e", 0.4302, 0.1667, 0.6556]}, "method": {"name": "HSE06 supercell at one k-point, with the atoms relaxed from where r²SCAN left them after a search in PBEsol, and corrected for its size, with r²SCAN's changes of energy in a larger supercell of 144 atoms", "program": "VASP 6.6.1, with our DFT code for the band gap and the permittivities, and pydefect 0.10.1 for the correction", "known_error": "This sort of defect wasn't checked systematically, but donors' levels deeper than 0.1 eV were 0.3 eV from measured ones on average, and anion vacancies' 0.5 eV; those tests had no larger supercell and no relaxation in the hybrid. This method failed a later check on impurities of many sorts, though it would have passed without the cases in Ge. It missed 11 of 52 measured levels, and we allowed at most a fifth. With each missed one put at a band edge, it was off by 17% of the gap on average, and a guess of mid-gap by 24%. That leaves out 54 more, which it hadn't settled or hadn't been run for. Of the 33 in hosts other than Ge it missed 2, and was off by 9%, against that guess's 24%."}, "notes": ["Only the nearest neighbours are listed, so longer bonds may be left out. An element's sites are numbered in the order in which the structure lists them.", "The remaining notes are on the crystal's structure and ground state.", "The gap in r²SCAN is typically 20 to 30% too narrow, by our tests."], "caution": "Some of these results are doubtful; see the notes after them.", "structure": {"cell": {"a": 5.115, "b": 5.181, "c": 5.296, "beta": 99.48}, "sites": [["Hf", "4e", 0.2238, 0.0419, 0.2918], ["O", "4e", 0.0519, 0.7424, 0.5216], ["O", "4e", 0.4302, 0.1667, 0.6556]], "relaxed_in": "r²SCAN", "starting_structure": "a measured one from the Crystallography Open Database"}, "values": {"host_band_gap_eV": 5.72, "stable_charges": [1, 0, -1], "transition_levels": [{"charges": "+1/0", "above_valence_band_eV": 5.18, "below_conduction_band_eV": 0.54}, {"charges": "0/-1", "above_valence_band_eV": 5.62, "below_conduction_band_eV": 0.09}], "capture_of_a_carrier": {"charge_before": 0, "captures": "hole", "zero_phonon_line_eV": 5.18, "relaxation_energy_eV": 0.84, "mean_phonon_energy_meV": 64, "huang_rhys_factor": 13.2, "classical_barrier_to_nonradiative_capture_eV": 5.61, "emission_peak_if_radiative_eV": 4.34, "emission_width_at_300_K_eV": 0.59}}, "ground_state": {"method": "r²SCAN", "program": "our DFT code", "energy_above_hull_meV_per_atom": 0, "magnetic_order": "none"}, "notes_on_the_results": {"notes": ["Charges from +1 to −1 were calculated, in a supercell of 72 atoms whose images lie 9.5 Å apart. There, at one mean-value k-point, away from Γ, VASP relaxed 29 defect structures with PBEsol, and then, with r²SCAN, the best at each charge that the defect held. A relaxation stops, often at its first step in the second functional, once it is predicted to gain under 4 meV more in the first or 8 meV in the second, and that gain is counted. One that runs out of steps may have up to 50 meV left. The size correction (after Kumagai and Oba) uses a static permittivity of 15 to 20 by axis. Each of two sites of O had its own search through the charges. The numbers here are for the site O2, on which the defect costs least in r²SCAN, to within 0.05 eV, at a charge of 0.", "VASP then relaxed the perfect cell and four of the defect's structures in HSE06, on the same lattice. The perfect cell's atoms moved by up to 0.01 Å, which gained 0.02 eV, and the defect's structures were given the same moves beforehand. The valence-band top is the perfect cell's highest level, moved by r²SCAN's step from its k-point to the true top. The gap of 5.72 eV is HSE06's by our DFT code on r²SCAN's structure, plus the 0.03 eV by which relaxing widened it at the cell's k-point. These values leave out spin–orbit coupling, which hardly changes the ground state's gap.", "With r²SCAN, VASP also relaxed the states that are stable or nearly so in a larger supercell, of 144 atoms whose images lie 12.4 Å apart, and corrected them likewise. That changed their energies by −0.02 eV at +1, −0.07 eV at 0 and +0.04 eV at −1. HSE06 wasn't run in that cell, and its energies at those charges are given the same changes.", "As the Fermi level rises through the gap, the defect's charge goes from +1 to 0, then −1. (+1/0) lies 5.18 eV above the valence-band top and 0.54 eV below the conduction-band bottom. (0/−1) lies 5.62 eV above the valence-band top and 0.09 eV below the conduction-band bottom.", "Counting from the valence-band top, the study from r²SCAN's energies, in HSE06's gap of 5.69 eV on r²SCAN's structure, has (+1/0) at 4.96 eV; (0/−1) unsettled at 5.64 eV. That study's energy at a charge of 0 isn't plain r²SCAN's, whose self-interaction tends to spread a carrier. The trapped electron's energy is taken from its orbital, as calculated in the same structure without that carrier.", "At a charge of +1, it has 3 Hf at 2.48 to 2.70 Å and 8 O at 2.62 to 2.96 Å, where O had 3 Hf at 2.04 to 2.13 Å and 5 O at 2.53 to 2.95 Å, and lies 0.8 Å off the site. At a charge of 0, with one unpaired electron and 69% of the atoms' spin on two Hf, it has 3 Hf at 2.48 to 2.69 Å and 8 O at 2.60 to 3.01 Å, where O had 3 Hf at 2.04 to 2.13 Å and 5 O at 2.53 to 2.95 Å, and lies 0.8 Å off the site. At a charge of −1, it has 4 Hf at 2.45 to 2.81 Å and 6 O at 2.55 to 2.93 Å, where O had 3 Hf at 2.04 to 2.13 Å and 2 O at 2.56 to 2.94 Å, and lies 1.1 Å off the site.", "The defect's own relaxation in HSE06 gained 0.01 eV at +1, 0.01 eV at 0 and 0.02 eV at −1. With self-interaction taken out, the study in r²SCAN traps an electron 0.72 eV from the conduction-band bottom, at a charge of 0. Methods can differ by half an eV or more on such a carrier, even on one structure.", "At a charge of 0 the defect can capture a hole from the valence-band top, which frees 5.18 eV. The atoms then move, by 2.2 amu^½ Å in mass-weighted distance, and give 0.84 eV to phonons, so the emission peaks at 4.34 eV. Of that relaxation, 0.29 eV is the correction for the cell's size, mostly for the ions' polarisation beyond it. The motion and its forces are only those within the cell. By the forces that set off that motion, the phonons' mean energy is 64 meV, and so the Huang–Rhys factor is 13. That makes the band 0.54 eV wide at half its height in the cold, and 0.59 eV at 300 K. The two states' parabolas cross 5.6 eV up, which is the classical barrier to capture without light. Any error in HSE06's gap passes into these energies. Stiff modes rule the phonons' mean energy, so the Huang–Rhys factor is a lower bound. In our one test, HSE06 put the emission of C in GaN 0.6 eV too low.", "The levels on the other site are only for information, and are from r²SCAN's energies in the first supercell, counted from HSE06's valence-band top. On O1 it costs 0.92 eV more in mid-gap, and has (+1/0) at 4.97 eV; (0/−1) at 5.27 eV.", "The level (0/−1) lies so near the conduction-band bottom that the charge −1 may not be stable. HSE06 often makes so wide a gap too narrow, by a few tenths of an eV or, in the widest, by over 2 eV, so levels may lie further from one edge or both than is given, and one just inside the true gap may be missed.", "The functionals r²SCAN and HSE06 agree that this defect can turn positive (a donor level) or negative (an acceptor level), and that it is stable at a charge of +1, 0 and −1. A level counts here however deep it is, and needn't dope the crystal. The one level that can be compared is (+1/0): r²SCAN and HSE06 put it 87% and 91% of the way up their gaps, and differ by 4% of the gap. Levels that aren't settled in r²SCAN are left out of this comparison, and the functionals may differ more on those. These results aren't independent: the hybrid starts from r²SCAN's structures and spins and tries no other charge, and r²SCAN takes HSE06's band edges. The defect wasn't calculated in DD-RSH-CAM."]}, "run_times": {"this_property": ["Our DFT code, r²SCAN single point (12 atoms, 72 k-points): 15 s on 4 vCPUs (Intel Xeon).", "Our DFT code, HSE06 single point with band energies (12 atoms, 40 k-points, bands at 5 k-points): 63 s on 16 vCPUs (Intel Xeon).", "Our DFT code, r²SCAN single point with band energies (12 atoms, 126 k-points, bands at 4 k-points): 15 s on 4 vCPUs (Intel Xeon).", "Our DFT code, r²SCAN DFPT Γ-point phonons, permittivity and Born charges with their ground state (12 atoms, 72 k-points, further k-points of its own for the field's response): 29 s on 16 vCPUs (Intel Xeon).", "pydefect, finite-size charge corrections, 47 runs: 1 to 5 s each on 4 vCPUs (AMD EPYC), summing to 2.2 min.", "Its runs, timed or not, include those on the perfect crystal, and the semilocal search for the defect's structures."]}}